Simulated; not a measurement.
{"formula": "AuRhF6", "space_group": "C2/m", "property": "refractive index and optical absorption", "method": {"name": "r²SCAN+rVV10 by independent particles, moved to HSE06's gap, without excitons, local fields, phonons or spin–orbit coupling", "program": "dft"}, "notes": ["The onsets share the error of HSE06's gap. In our tests on 13 compounds of Ru, Rh or Os without moments, to which it gave under 2.3 eV, HSE06's gap was always wider than the measured one, by 0.35 eV on average.", "Coordinates of k are in the reciprocal axes of the conventional cell."], "caution": "Some of these results are doubtful; see the notes after them.", "values": {"refractive_index_at_long_wavelengths": 3.57, "electronic_permittivity": 14.3, "refractive_index_at_589_nm": 0.83, "refractive_index_at_589_nm_by_polarisation": {"at 45° from a": 0.15, "at 39° from c": 0.43, "along b": 1.91}, "birefringence_at_long_wavelengths": 3.09, "birefringence_at_589_nm": 1.754, "abbe_number": null, "onset_of_direct_absorption_at_1_per_μm_eV": 0.94, "onset_above_band_gap_eV": 0.02, "onset_of_direct_absorption_at_10_per_μm_eV": 1.05, "direct_absorption_at_589_nm_per_μm": null, "efficiency_of_an_ideal_solar_cell_0.5_μm_thick_by_direct_absorption_percent": 29.6}, "structure": {"cell": {"a": 5.124, "b": 7.835, "c": 5.096, "beta": 95.86}, "sites": [["Au", "2a", 0, 0, 0], ["Rh", "2d", 0, 0.5, 0.5], ["F", "4i", 0.178, 0, 0.6744], ["F", "8j", 0.1743, 0.3416, 0.7465]], "relaxed_in": "r²SCAN+rVV10", "starting_structure": "a calculated one from the Alexandria database"}, "ground_state": {"method": "r²SCAN+rVV10", "program": "dft", "energy_above_hull_meV_per_atom": 102, "magnetic_order": "none"}, "notes_on_the_results": {"notes": ["The shift to HSE06's gap, of 0.63 eV, is probably set by d or f levels. It would then be false for the other transitions, and this spectrum far from the real one.", "Every transition is moved up by 0.63 eV, which makes the least direct gap 0.94 eV, as in HSE06. That is also its band gap, to within 0.02 eV.", "The transition across r²SCAN+rVV10's least direct gap, at a point near k = (0.22, 0, 0.31), is forbidden or nearly so: its Kane energy 2|p|²/m is under 0.01 eV. No transition at that point up to 3.0 eV higher has a mean Kane energy of 1 eV.", "Some polarisation reaches 1 per μm at 0.94 eV, and at 1.08 eV all of them do, a spread of 0.14 eV. The first polarisation lies at 35° from c and the last at 39° from c, 74° apart.", "Up to 8 eV, the mean ε₂, smoothed by 0.1 eV, has 5 peaks, of which the lowest in energy and the most prominent are 43 at 1.2 eV, 1.5 at 2.9 eV, 2.7 at 3.8 eV and 4.6 at 6.8 eV.", "Light of 589 nm lies above the direct gap, so the index there is the real part of a complex one, which we haven't tested and which can change fast with the wavelength. The mean index rises by 0.0656 from 656 to 486 nm, for an Abbe number of -2.6, which doesn't count, since the crystal absorbs at or near those wavelengths.", "The mean indices, the absorption, its onsets and the efficiency are from n and k averaged over the three principal polarisations, whose permittivities are the eigenvalues of the complex tensor. The electronic permittivity is the mean of those eigenvalues in the static limit, and so needn't be the mean index squared. At 589 nm the three polarisations have indices of 0.15, 0.43 and 1.91, and coefficients 4πk/λ of 62, 37 and 1.0 per μm. The onsets that are given for single polarisations are for linear ones, which needn't be these. Where the polarisations differ much, a real film or powder can be far from their mean, depending on its grains' size and orientation. For the first polarisation, ε₁ is negative, and a flat face would reflect 94% of the light, so the coefficient says how fast light dies away inside the crystal, and not how much of a beam is absorbed. For the second polarisation, ε₁ is negative, and a flat face would reflect 65% of the light, so the coefficient says how fast light dies away inside the crystal, and not how much of a beam is absorbed. No mean absorption is given at that wavelength, since at least one polarisation both absorbs and has a negative ε₁, with a reflectance of over 90%, so its coefficient is no fair measure of its absorption. Strong transitions at lower photon energies push at least one polarisation's ε₁ near or below zero there. Local fields and those transitions' lifetimes would move and weaken that resonance, so the values at this wavelength are only rough.", "Sunlight (AM1.5G) offers 52.1 mA/cm² above the band gap of 0.92 eV, of which a film 500 nm thick on a mirror, with no reflection at its front, absorbs 50.9. With only the radiative loss of a perfect absorber with that gap, a film's efficiency would be 29.6%. That is as uncertain as the absorption near the edge.", "At photon energies where a polarisation has a negative ε₁ and an ε₂ under 0.05, it reflects light and hardly absorbs it, so its k counts as zero in the absorption, the onsets and the efficiency.", "The shift exceeds the gap that it corrects, so the strength of the absorption near the edge is uncertain. Local fields would lower the index and the absorption most for light polarised perpendicular to its layers. In our tests on four layered semiconductors, that index less the one within the layers was 0.2 to 0.6 too high, so a large birefringence may be half the real one, and a small one many times too small or of the wrong sign. If p, d or f levels of Au form a band edge, spin–orbit coupling mixes them, which can brighten a weak or forbidden transition, though not one that parity forbids, and can shrink the spread between polarisations.", "The remaining notes are on the crystal's structure and ground state.", "In r²SCAN+rVV10, a gap as narrow as this crystal's is often half the real one, or less."], "on_the_method": {"known_error": "In our test on pyrite, in which so large a shift was set by d levels, this method put the edge of absorption over 1 eV too high."}}, "run_times": {"this_property": ["HSE06 single point with band energies, 2 runs (8 atoms, 180 k-points): 16 s (bands at 9 k-points) and 18 s (bands at 6 k-points) on 16 vCPUs (AMD EPYC).", "HSE06 single point (8 atoms, 180 k-points): 12 s on 16 vCPUs (AMD EPYC).", "r²SCAN+rVV10 single point with independent-particle optics (8 atoms, 300 k-points, 150-point k-mesh for the optics, 68 bands, k·p interpolation between the k-points): 33 s on 4 vCPUs (AMD EPYC).", "r²SCAN+rVV10 single point with independent-particle optics (8 atoms, 300 k-points, 1 k-point for the optics, 15 empty bands): 18 s on 4 vCPUs (AMD EPYC).", "Together these used 16 vCPU-minutes."]}}